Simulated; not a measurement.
{"formula": "Ba5ZnIn2", "space_group": "Pbam", "property": "magnetic ground state among collinear orders", "method": {"name": "r²SCAN", "program": "dft", "known_error": "On metals with no moment on V to Ni or in an f shell in our tests, it told rightly whether a magnet has a net moment or is an antiferromagnet in 4 of 7, gave moments to 7 of 18 that have no magnetic order, and made weak magnets' moments several times too large. Its competing phases and elements may have used any of our builds. Put on one zero, their energies agreed within 0.13 meV per atom in nine of ten, but about one magnetic run in fifty ended in another state."}, "values": {"magnetic_order": "none", "kind_of_order_is_decided_in_this_method": true, "net_moment_μB_per_formula_unit": 0.0}, "structure": {"cell": {"a": 7.683, "b": 14.378, "c": 6.039}, "sites": [["Ba", "2a", 0, 0, 0], ["Ba", "4g", 0.1485, 0.2869, 0], ["Ba", "4h", 0.1584, 0.6084, 0.5], ["Zn", "2c", 0, 0.5, 0], ["In", "4h", 0.1297, 0.8733, 0.5]], "relaxed_in": "r²SCAN", "starting_structure": "a calculated one from the Alexandria database"}, "ground_state": {"method": "r²SCAN", "program": "dft", "energy_above_hull_meV_per_atom": 56}, "notes_on_the_results": {"notes": ["No moments survive from a start with parallel spins."]}}